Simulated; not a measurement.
{"formula": "Zr2CoCuSn2", "space_group": "P3m1", "property": "electric field gradients and quadrupole couplings", "method": {"name": "r²SCAN", "program": "dft", "known_error": "In our tests on 74 crystals, none a known magnet or with a U, 83 quadrupole couplings lay typically 10% from the measured ones, but small ones can be far off, and in four salts with nearly degenerate d orbitals Fe's Mössbauer splittings were mostly 1.6 to 3 times too large."}, "notes": ["The gradients are for atoms at rest. Vzz is the tensor's principal value of largest size. A coupling is the size of eQVzz/h, for the isotope's tabulated quadrupole moment Q (Stone, IAEA, INDC(NDS)-0833, 2021). A site's number counts its element's sites in the structure's order.", "Spin–orbit coupling is left out, which can move the gradients at and beside Sn. In our tests it moved some heavy elements' by next to nothing, and Bi's in Bi₂Se₃ by over half.", "The gradients are those of the magnetic state, whose order, uneven filling of the orbitals or slight distortion can give a site a gradient or an asymmetry that the structure's symmetry forbids. Where it makes a site's atoms differ, the largest is given. An NQR line leaves out the hyperfine field of that order, which would split it."], "caution": "The crystal's structure or ground state is in some doubt; see the notes after the results.", "values": {"sites": {"Zr1": {"Vzz_1e21_V_per_m2": -0.74, "asymmetry": 0.03, "isotope": "91Zr", "quadrupole_coupling_size_MHz": 3.16, "highest_NQR_line_MHz": 0.947}, "Zr2": {"Vzz_1e21_V_per_m2": -5.23, "asymmetry": 0.01, "isotope": "91Zr", "quadrupole_coupling_size_MHz": 22.3, "highest_NQR_line_MHz": 6.68}, "Co": {"Vzz_1e21_V_per_m2": 0.5, "asymmetry": 0.46, "isotope": "59Co", "quadrupole_coupling_size_MHz": 5.1, "highest_NQR_line_MHz": 1.07}, "Cu": {"Vzz_1e21_V_per_m2": 0.68, "asymmetry": 0.01, "Vzz_axis": "along c (towards a neighbouring Sn)", "isotope": "63Cu", "quadrupole_coupling_size_MHz": 3.62, "highest_NQR_line_MHz": 1.81}, "Sn1": {"Vzz_1e21_V_per_m2": 1.47, "asymmetry": 0.07}, "Sn2": {"Vzz_1e21_V_per_m2": 12.9, "asymmetry": 0.02}}}, "structure": {"cell": {"a": 4.346, "c": 6.851}, "sites": [["Zr", "1a", 0, 0, 0], ["Zr", "1a", 0, 0, 0.481], ["Co", "1b", "1/3", "2/3", 0.1387], ["Cu", "1c", "2/3", "1/3", 0.6469], ["Sn", "1b", "1/3", "2/3", 0.7521], ["Sn", "1c", "2/3", "1/3", 0.2431]], "relaxed_in": "r²SCAN", "starting_structure": "a calculated one from the Materials Project"}, "ground_state": {"method": "r²SCAN", "program": "dft", "energy_above_hull_meV_per_atom": 0, "magnetic_order": "antiferromagnetic"}, "notes_on_the_results": {"notes": ["By Löwdin's projections, Cu's d orbitals hold 9.70 electrons, and dxy + dx²−y² − (dxz + dyz)/2 − dz² is −0.05, with z along the axis of Vzz. These counts move charge from anions to cations, so they compare only between sites with like neighbours, and to about 0.03 electron. A positive imbalance makes Vzz more positive, but uneven p orbitals, which aren't counted, often outweigh it.", "At Zr1, Zr2, Co, Sn1 and Sn2, a coarser mesh of k-points may change the gradient by up to a quarter, or by 0.04 × 10²¹ V/m² where it is small.", "The remaining notes are on the crystal's structure and ground state.", "Only some starts reach its moments, and DFT often gives such a metal moments that the real one lacks, so this one's may not be real.", "A further run with spin–orbit coupling ended with markedly other moments than the ground state's, which may or may not be the coupling's doing."]}, "run_times": {"this_property": ["r²SCAN single point with electric field gradients, 2 runs (12 atoms, spin-polarised): 2.7 min (400 k-points) and 5.2 min (840 k-points) on 16 vCPUs (AMD EPYC).", "r²SCAN single point (12 atoms, 486 k-points, spin-polarised): 2.9 min on 16 vCPUs (AMD EPYC).", "Together these used 2.9 vCPU-hours."]}}